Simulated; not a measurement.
{"formula": "Sm2EuBeO5", "space_group": "P2_1/c", "property": "band gap", "method": {"name": "HSE06, without phonons or spin–orbit coupling", "program": "our DFT code", "known_error": "In our tests on three rock-salt chalcogenides of divalent europium, HSE06's gap was 1 to 1.5 eV narrower than the measured one, and we have no test on its other compounds."}, "notes": ["The least direct gap is taken within one spin.", "With divalent europium this gap depends on the code: VASP's is usually about 0.3 eV narrower than our DFT code's.", "Real 4f levels can lie within the gap, and absorb light below it.", "HSE06 with spin–orbit coupling isn't set up here for magnets.", "Coordinates of k are in the reciprocal axes of the conventional cell.", "The remaining notes are on the crystal's structure and ground state.", "Sm is calculated as trivalent, with its 4f electrons held in the core, so their moment and levels are left out. Its PAW file is pslibrary's, regenerated with an added f projector that was set by agreement with VASP.", "r²SCAN can make the volume of a compound of divalent Eu 5% too small. Sm's empty 4f level may really lie below the conduction band, and narrow the gap.", "r²SCAN puts europium's filled 4f states too high, so the real gap may be much wider than r²SCAN's.", "r²SCAN can choose the wrong magnetic order, or give one to a crystal that really has none."], "caution": "The crystal's structure or ground state is in some doubt; see the notes after the results.", "values": {"band_gap_eV": 2.5, "gap_type": "indirect, but nearly direct", "valence_top_at": "zone-boundary point k = (0.5, 0, 0)", "conduction_bottom_at": "Γ", "least_direct_gap_eV": 2.51, "least_direct_gap_at": "Γ", "band_gap_with_spin_orbit_eV": null}, "structure": {"cell": {"a": 7.189, "b": 6.499, "c": 9.44, "beta": 90.3}, "sites": [["Sm", "4e", 0.0233, 0.083, 0.1752], ["Sm", "4e", 0.2507, 0.5963, 0.0236], ["Eu", "4e", 0.4791, 0.0813, 0.1722], ["Be", "4e", 0.2462, 0.1919, 0.9], ["O", "4e", 0.0576, 0.1848, 0.4325], ["O", "4e", 0.2271, 0.6665, 0.7776], ["O", "4e", 0.2322, 0.133, 0.7258], ["O", "4e", 0.2326, 0.5223, 0.4901], ["O", "4e", 0.4394, 0.1937, 0.4334]], "relaxed_in": "r²SCAN", "starting_structure": "a measured one from the Crystallography Open Database"}, "ground_state": {"method": "r²SCAN", "program": "our DFT code", "energy_above_hull_meV_per_atom": 0, "band_gap_eV": 0.77, "magnetic_order_without_the_4f_moments_of_Sm": "ferromagnetic", "kind_of_order_is_decided_in_this_method": false}, "notes_on_the_results": {"notes": ["Both edges belong to the majority spin.", "The remaining notes are on the crystal's structure and ground state.", "The magnetic order is undecided, since the lowest states are too close to rank with confidence.", "The gap depends on the order: in r²SCAN and on the same k-points, another state, with opposed spins and no net moment, has a gap that is 0.11 eV wider."]}, "run_times": {"this_property": ["Our DFT code, HSE06 single point with band energies (36 atoms, 18 k-points, bands at 6 k-points, spin-polarised): 19 min on 16 vCPUs (AMD EPYC)."]}}